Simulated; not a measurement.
{"defect": "a dangling bond on Si, backed by two Si and one O", "passivant": "NH₂", "place": "0.8 Å into the Si₀.₇₅Ge₀.₂₅ from interface 2, strained Si₀.₇₅Ge₀.₂₅(001) under SiO₂", "stack": "SiO₂ on strained Si₀.₇₅Ge₀.₂₅(001)", "series": ["one dangling bond's passivants (at H111, a dangling bond on Si, backed by two Si and one O) in a stack of SiO₂ on strained Si₀.₇₅Ge₀.₂₅(001), by the passivant", "NH₂ on the dangling bonds in a stack of SiO₂ on strained Si₀.₇₅Ge₀.₂₅(001)", "NH₂, at the dangling bond that H111 leaves in a stack of SiO₂ on Si(001) (model 3), and in stacks of the same bonding, by the channel's share of Ge"], "model": "The clean cell has 208 atoms and is 10.9 × 10.9 Å in the plane. It repeats 18 Å of Si₀.₇₅Ge₀.₂₅ and 12 Å of amorphous SiO₂, with no vacuum. In the plane the Si₀.₇₅Ge₀.₂₅ has r²SCAN's lattice constant of Si (a = 5.444 Å). The alloy is ordered, but its atoms that bond to the film's anions are all Si, and so are those that bear H. Its band edges are those of a 16-atom cell of another order, which in r²SCAN lay within 0.06 eV (about 10% of the gap) of the mean of six random 64-atom ones. The film is one small, fully bonded network of about 2.2 g/cm³, which stands in for the glass. The channel's atoms with one, two and three bonds to O number 2, 5 and 2 at interface 1, and 2, 5 and 0 at interface 2. The cell has the bonds of a model of SiO₂ on Si(001). That is one of 48 networks that were annealed by switching bonds under a model of springs, with six H atoms on chosen sorts of site. The learned potential PET-MAD relaxed the lowest, and r²SCAN chose among eight for a low energy, a clean gap, a small field in the channel and a usual density. The cell was aged until 47 anneals and pushes with PET-MAD proposed nothing that r²SCAN put 0.01 eV lower. r²SCAN then relaxed its atoms and its period. A real interface has many local structures, and this is only one. The disorder of so small a cell leaves a built-in field of about 0.5 V/nm in the film, in HSE06, which shifts its levels with depth. The alloy's order has two planes of pure Si and two of half Ge in turn, which a trend with depth will follow. The three planes beside interface 2 have no Ge.", "method": "Plane-wave PAW DFT in our DFT code, with waves that fade out about a cutoff of 510 eV and end at 561, the one k-point (¼, ¼, ¼) and 0.01 eV of Gaussian smearing. The meta-GGA r²SCAN and the screened hybrid HSE06 each relaxed all the atoms, at a fixed lattice. The learned potential PET-MAD, which knows no charge, relaxed 11 starts of the bare defect and 60 with the passivant, and proposed their forms. Rough neutral single points, and then the relaxed states' orbitals, suggested which charges could be stable with the Fermi level between about -1.6 and 2.5 eV on HSE06's scale below. No charge past ±4 was tried, nor past ±2 in a cell that differs from the clean one only by an O atom or an added H. r²SCAN relaxed the likeliest forms, and any that were built by rule, with the charge +1, 0 or −1 when bare and 0 with the passivant. In each charge that the passivated one held, it also relaxed any new form among the lowest two that another learned potential found from those forms and 32 or more distortions. For the passivated defect that search had two rounds, whose starts and forms are counted together, repeats included. The second had more and other distortions, and handed up to twice as many forms to r²SCAN. HSE06 relaxed the lowest of them, and further starts. Each charge's lowest state was then solved again with a free spin and a search for lower electronic states. A charge counts only if it stays at the defect, and its periodic images are removed by this study's own solution of Komsa and Pasquarello's model for layered dielectrics. The single points are only of the charges that HSE06 holds. So small a cell can't show a shallow level. A layer's band edges are calculated apart, in the same functional on a k-mesh, and lined up by the potential at its inner atoms. They are the bulk material's, and lack a thin layer's confinement, though a monolayer's are those of the lone sheet. A crystal's have r²SCAN's shift from spin–orbit coupling, which nothing else has, and a glass's lie in the tails of its bands. No energy has vibrations or temperature.", "known_errors": "Against 10 measured activation energies of H₂'s reaction with dangling bonds and of the H's loss, with zero-point terms, HSE06 was 0.35 eV off on average (16% of their size). That missed our marks, but beat predicting no change between like cases. The others' mean misses were: HISS 0.36 eV (17%), r²SCAN 0.39 eV (18%). At the Si and Ge of a channel, its barriers counted from H₂ in the gas were on average 0.33 eV too low (21%), and its energies to free an H atom 0.48 eV too high (18%). Some of the measured barriers count from H₂ dissolved in the oxide, which could move that first error by 0.1 eV (6%) either way. Those are all in Si, SiGe, SiC or SiO₂, and no other material's, passivant's or step's energy was checked. r²SCAN's anharmonic X–H stretches were on average 2.6% from 12 measured ones, some of them on free surfaces. That failed our check, as it did no better between like cases than predicting no change. Against 10 measured levels of dangling bonds at Si and SiC under SiO₂, HSE06 was 0.58 eV off on average (28% of the gap). That failed our check, as it did no better between like cases than predicting no change. On Si its +1/0 levels were on average 0.31 eV too low (28%), and its 0/−1 levels 0.13 eV too high (12%). On SiC those of a C adatom over a second-layer C, which may not be the measured centre, were 2.01 eV too high (62%). Against 46 measured levels of main-group defects in bulk crystals, placed in the middle of such stacks' channels, HSE06 gave a value for 43, and was 0.13 eV off on average (7% of the gap). That missed our marks, but beat predicting no change between like cases. Against 24 measured levels of transition metals placed likewise, HSE06 was 0.18 eV off on average (13% of the gap). That passed our check. Against 9 measured levels in insulators, which are less surely assigned, HSE06 gave a value for 7, and was 0.54 eV off on average (8% of the insulator's calculated gap), mostly too low. That missed our marks, but beat predicting no change between like cases. Against 36 measured valence offsets at insulators, HSE06 was 0.73 eV off on average (36% of their size), mostly too low. That missed our marks, but beat predicting no change between like cases. HSE06's isotropic hyperfine couplings were a median of 22% from 9 measured ones. That missed our marks, but beat predicting no change between like cases. A 4×4 k-mesh moved r²SCAN's formation energies of seven defects by up to 0.03 eV (about 1%) in a stack on Si that is 12 Å wide, and a Si vacancy's by 0.18 eV (about 5%) in one of 11 Å. The search for forms had one round unless the method says two, and it can miss a lower one, above all in a glass. After one round, a harder search put some charge over 0.1 eV lower in r²SCAN in 18 of 70 random defects, by 0.55 eV on average (19% of those formation energies) and up to 1.3. After two, a third round did so in 8 of 50 others, by 0.47 eV on average (23% of those formation energies) and up to 1.0. A state with fewer than two unpaired electrons had our DFT code's light search for lower electronic states, and its standard one lowered none of 180 such states. In 139 defects, VASP's r²SCAN levels on the same structures differed by 0.02 eV on average (0.8% of the first layer's HSE06 gap). In 73 cases drawn at random, a wider search from another seed found a passivated form over 0.1 eV lower in r²SCAN for 21, by up to 3.44 eV (74% of its binding energy). In 69 cases, VASP's r²SCAN binding energy on the same structures differed by 0.03 eV on average (0.5%).", "notes": ["The stack was built round an H atom at this site, so a larger passivant may have less room than one that was there as the insulator grew.", "In each charge the search preferred forms in which the passivant stays as a cap on that atom. One with other bonds can be lower.", "Bare: At a level outside the gap of Si₀.₇₅Ge₀.₂₅, one of the two charges would in time give its carrier to those bands. It stays at the defect here, since this thin cell's gap is wider or its own atoms hold it.", "With the passivant: No other charge was run, as no form had an orbital at the defect that could take one in that range. This cell can't show a shallow level.", "With the passivant: The defect may have further levels in its own layer's wider gap, since a charge whose orbital lies in the bands of Si₀.₇₅Ge₀.₂₅ can't be kept on it here.", "With the passivant: In charge 0 it lies 0.4 Å into the amorphous SiO₂ from interface 2, strained Si₀.₇₅Ge₀.₂₅(001) under SiO₂."], "conventions": "Edges, levels and orbitals count from each functional's own valence edge of Si₀.₇₅Ge₀.₂₅, where that layer comes nearest to the bare defect. A built-in field makes that edge vary with depth, which moves any energy that changes the charge. A binding energy is what it takes to remove the passivant, and a reaction energy is negative where passivation gives energy off. An energy at an edge or at mid-gap has the Fermi level there in Si₀.₇₅Ge₀.₂₅, and each defect in its lowest held charge. Atoms keep their numbers in the clean stack, added ones follow those, and z runs across the layers. Each near atom is at its periodic image nearest the defect, so a bond may cross the cell's edge. An IAO charge is an atom's charge in our DFT code's intrinsic atomic orbitals.", "band_edges_eV": {"HSE06": {"Si₀.₇₅Ge₀.₂₅": {"valence": 0.0, "conduction": 0.91}, "amorphous SiO₂": {"valence": -4.39, "conduction": 3.08}}, "HISS": {"Si₀.₇₅Ge₀.₂₅": {"valence": 0.0, "conduction": 1.17}, "amorphous SiO₂": {"valence": -4.91, "conduction": 3.64}}, "TASK": {"Si₀.₇₅Ge₀.₂₅": {"valence": 0.0, "conduction": 0.84}, "amorphous SiO₂": {"valence": -4.13, "conduction": 4.37}}, "r²SCAN": {"Si₀.₇₅Ge₀.₂₅": {"valence": 0.0, "conduction": 0.57}, "amorphous SiO₂": {"valence": -3.77, "conduction": 2.59}}, "G₀W₀ from HSE06, in the bulk crystal, on HSE06's scale, with no like correction to the defect's levels": {"known_error": "G₀W₀'s edges aren't shown to be better than the hybrids'. It has no vertex terms or vibrations, its gap of Si is 1.41 eV, or 26% over the 1.12 measured at room temperature, and a start from r²SCAN made seven crystals' gaps 6 to 15% narrower.", "Si₀.₇₅Ge₀.₂₅": {"valence": -0.55, "conduction": 0.63}}}, "binding_energy_eV": {"against a free NH₂ radical": {"with both in charge 0": {"HSE06": 3.03, "HISS": 3.1, "r²SCAN": 3.15}, "at the valence edge": {"HSE06": 2.72, "HISS": 2.67, "r²SCAN": 3.09}, "at mid-gap": {"HSE06": 3.03, "HISS": 3.1, "r²SCAN": 3.15}, "at the conduction edge": {"HSE06": 3.03, "HISS": 3.1, "r²SCAN": 3.15}}}, "reaction_energy_at_mid-gap_eV": {"exchanging atoms with N₂ molecules and H₂ molecules": {"HSE06": -1.55, "HISS": -1.74, "r²SCAN": -1.67}, "from NH₃, giving off 1/2 H₂": {"HSE06": -0.44, "HISS": -0.52, "r²SCAN": -0.68}}, "effect on the gap of Si₀.₇₅Ge₀.₂₅": {"bare, it has a deep level in the gap; with the passivant, it is neutral across the gap": ["HSE06", "HISS", "r²SCAN"]}, "lowest_held_charges_as_the_Fermi_level_rises_through_that_gap": {"bare": {"HSE06": ["+1", "0"], "HISS": ["+1", "0"], "TASK": ["+1", "0"], "r²SCAN": ["+1", "0"]}, "passivated": {"HSE06": ["0"], "HISS": ["0"], "r²SCAN": ["0"]}}, "charge_transition_levels_eV": {"bare": {"+1/0": {"HSE06": 0.31, "HISS": 0.42, "TASK": 0.11, "r²SCAN": 0.06}, "0/−1": {"HSE06": 1.05, "HISS": 1.46, "TASK": 1.04, "r²SCAN": 0.9}}, "passivated": "No deep level was found."}, "agreement_of_the_functionals": {"spread_of_the_binding_energy_at_mid-gap": "0.12 eV, or 4% of HSE06's binding energy", "all_give_the_reaction_with_the_elements_one_sign": true, "all_give_one_effect_on_the_gap": true}, "bare_at_mid-gap_in_HSE06": [{"charge": "0", "net_spin_moment_mu_B": 1, "atoms": [{"atom": "Si1", "bonds_angstrom": {"O154": 1.634, "Si10": 2.321, "Si9": 2.327}, "bond_angles_degrees": [109.9, 110.3, 117.2], "iao_charge": 0.55, "iao_charge_in_the_clean_stack": 0.69}], "largest_move_of_a_host_atom_angstrom": {"within 5 Å": 0.39, "beyond": 0.07}, "hirshfeld_spins": {"Si1": 0.53}, "hyperfine_couplings_MHz": [{"atom": "Si1", "isotope": "Si-29", "isotropic": -474.5, "principal_values": [-604.9, -411.6, -407.0]}, {"atom": "Si22", "isotope": "Si-29", "isotropic": -43.3, "principal_values": [-53.4, -39.0, -37.5]}, {"atom": "O187", "isotope": "O-17", "isotropic": -42.9, "principal_values": [-51.1, -38.8, -38.7]}, {"atom": "Si9", "isotope": "Si-29", "isotropic": -32.5, "principal_values": [-42.6, -29.0, -25.9]}], "localised_orbitals": [{"eV": -0.06, "spin": "up", "filling": 1.0, "share_on_the_near_atoms": 0.81, "largest_shares": {"Si1": 0.41, "Si9": 0.08, "Si10": 0.07, "O154": 0.06}}], "included_correction_for_periodic_images_eV": 0.0}], "passivated_in_HSE06": [{"charge": "0", "net_spin_moment_mu_B": 0, "atoms": [{"atom": "N209", "bonds_angstrom": {"H210": 1.003, "H211": 1.007, "Si1": 1.69}, "bond_angles_degrees": [108.7, 114.7, 118.8], "iao_charge": -0.91}, {"atom": "H210", "bonds_angstrom": {"N209": 1.003}, "iao_charge": 0.3}, {"atom": "H211", "bonds_angstrom": {"N209": 1.007}, "iao_charge": 0.29}, {"atom": "Si1", "bonds_angstrom": {"O154": 1.644, "N209": 1.69, "Si9": 2.331, "Si10": 2.362}, "bond_angles_degrees": [98.4, 102.1, 103.1, 108.0, 120.8, 125.8], "iao_charge": 0.98, "iao_charge_in_the_clean_stack": 0.69}], "new_bonds_angstrom": {"Si1–N209": 1.69, "N209–H210": 1.0, "N209–H211": 1.01}, "largest_move_of_a_host_atom_angstrom": {"within 5 Å": 0.35, "beyond": 0.19}, "included_correction_for_periodic_images_eV": 0.0, "near_atoms_angstrom": {"N209": [-0.15, 0.13, -0.18], "H211": [0.35, -0.31, -0.94], "H210": [0.22, 1.05, -0.04], "Si1": [-0.42, -0.86, 1.16], "O154": [-1.23, -2.08, 0.41], "O187": [2.4, 0.99, -0.09], "O178": [1.27, 0.54, -2.48], "Si9": [-1.52, 0.59, 2.62], "O207": [-0.35, 2.53, -1.9], "O156": [-2.11, 2.41, 0.07], "Si133": [2.67, 0.68, -1.67], "Si129": [-1.99, -2.41, -0.99], "Si142": [0.01, 1.41, -2.99], "O189": [-2.61, -1.09, -1.72], "Si10": [1.24, -2.0, 2.39], "O162": [-1.25, 0.46, -3.35], "Si6": [-3.01, 1.79, 1.28], "Si2": [2.91, 2.11, 1.01], "Si139": [-1.44, 3.36, -1.03], "O199": [-0.98, -3.19, -1.99], "O202": [3.38, -0.75, -1.87], "Si12": [1.3, 3.39, 2.25], "H113": [0.76, -2.47, -3.64]}}], "hydrogen's_vibrations_in_r²SCAN": {"charge": "0", "stretches_with_only_that_bond's_atoms_moving_per_cm": [{"bond": "N209–H211", "length_angstrom": 1.009, "with_H": {"harmonic": 3559, "anharmonic_fundamental": 3407}, "with_D": {"harmonic": 2600, "anharmonic_fundamental": 2519}}]}, "higher_forms_with_the_passivant": {"charge 0": {"r²SCAN": [{"eV_higher": 0.09, "net_spin_moment_mu_B": 0, "new_bonds_angstrom": {"Si1–N209": 1.69, "N209–H210": 1.01, "N209–H211": 1.0}}, {"eV_higher": 0.35, "net_spin_moment_mu_B": 0, "new_bonds_angstrom": {"Si1–N209": 1.69, "N209–H210": 1.0, "N209–H211": 1.0}}]}}, "run_times": ["r²SCAN relaxation in our DFT code, 11 runs (207 to 208 atoms): 37 to 151 s each on 16 vCPUs (AMD EPYC).", "search of the defect's forms with the learned potential PET-MAD, 3 runs (207 to 210 atoms): 125 to 648 s each on 16 vCPUs (AMD EPYC).", "r²SCAN single point with a search for lower states in our DFT code, 4 runs (207 to 208 atoms): 79 to 110 s each on 16 vCPUs (AMD EPYC).", "r²SCAN rough single points on the proposed forms in our DFT code, 5 runs (207 to 210 atoms): 13 to 226 s each on 16 vCPUs (AMD EPYC, AMD EPYC 9755, Intel Xeon).", "HSE06 relaxation in our DFT code, 4 runs (207 to 208 atoms): 206 to 392 s each on 16 vCPUs (AMD EPYC).", "HSE06 single point with a search for lower states in our DFT code, 2 runs (208 to 210 atoms): 30 to 34 s each on one H100.", "HSE06 relaxation in our DFT code (207 atoms): 24 s on one H200.", "HSE06 single point with a search for lower states in our DFT code, 3 runs (207 atoms): 31 to 36 s each on one H200.", "HISS single point with a search for lower states in our DFT code, 4 runs (207 to 208 atoms): 46 to 58 s each on one H200.", "TASK single point with a search for lower states in our DFT code, 4 runs (207 to 208 atoms): 87 to 117 s each on 16 vCPUs (AMD EPYC).", "r²SCAN relaxation in our DFT code, 9 runs (210 atoms): 10 to 19 s each on one H100.", "relaxations with a learned potential, and not DFT, 2 runs (210 atoms): 8 to 10 s each on one shared H100.", "r²SCAN single point with a search for lower states in our DFT code (210 atoms): 16 s on one H100.", "HSE06 relaxation in our DFT code (210 atoms): 15 s on one H100.", "HISS single point with a search for lower states in our DFT code (210 atoms): 45 s on one H100.", "r²SCAN displacements of hydrogen in our DFT code (210 atoms): 301 s on 16 vCPUs (AMD EPYC 9755)."]}